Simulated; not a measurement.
{"formula": "Li3TaO4", "space_group": "P2/c", "property": "vacancy", "of": {"defect": "Li vacancy", "site": ["Li", "2e", 0, 0.109, 0.25], "charge": 0}, "method": {"name": "r²SCAN supercell, relaxed in a fixed cell", "program": "dft", "known_error": "In 25 pure metals the vacancy's energy was 0.3 eV from the measured one on average and up to 1.1 eV off, and five vacancies other than O's in compounds with a gap were 0.2 to 1.1 eV too low; no alloy or metallic compound was checked, and of magnetic compounds only two oxides, whose O vacancies were 0.3 and 0.9 eV too high."}, "notes": ["It is in a supercell of 192 atoms that repeats every 12.0 Å.", "In the compound the chemical potential of Li is at most its element's, and wherever it is lower, the vacancy costs less by as much.", "Only the neutral defect was calculated, though in a crystal with a gap a charged one may cost less.", "An element's sites are numbered in the order in which the structure lists them.", "The values leave out spin–orbit coupling.", "The remaining notes are on the crystal's structure and ground state.", "In a wide-gap oxide of Ti, V, Nb, Ta, Mo or W, the gap in r²SCAN is typically 0 to 15% below the measured edge of absorption, by our tests."], "caution": "Some of these results are doubtful; see the notes after them.", "values": {"formation_energy_with_its_atom_put_in_its_element_eV": 5.23, "the_same_with_no_atom_moved_eV": 5.69, "element_as": "bcc Li (space group Im-3m)", "change_of_net_moment_muB": null}, "structure": {"cell": {"a": 6.007, "b": 5.983, "c": 12.771, "beta": 103.52}, "sites": [["Li", "2e", 0, 0.109, 0.25], ["Li", "2e", 0, 0.6668, 0.25], ["Li", "2f", 0.5, 0.6199, 0.25], ["Li", "4g", 0.1249, 0.1253, 0.5828], ["Li", "4g", 0.1739, 0.3767, 0.0915], ["Li", "4g", 0.3248, 0.125, 0.9245], ["Ta", "2f", 0.5, 0.0903, 0.25], ["Ta", "4g", 0.3008, 0.3773, 0.4164], ["O", "4g", 0.0928, 0.386, 0.9119], ["O", "4g", 0.0964, 0.1393, 0.4207], ["O", "4g", 0.2595, 0.1136, 0.7451], ["O", "4g", 0.2711, 0.3612, 0.2583], ["O", "4g", 0.4291, 0.3878, 0.5746], ["O", "4g", 0.4352, 0.1413, 0.0919]], "relaxed_in": "r²SCAN", "starting_structure": "a calculated one from the Materials Project"}, "ground_state": {"method": "r²SCAN", "program": "dft", "energy_above_hull_meV_per_atom": 0, "magnetic_order": "none"}, "notes_on_the_results": {"notes": ["Of the sites that DFT relaxed, the cheapest is Li1.", "Relaxing moves the nearest atoms: 6 O by 0.10 Å outwards on average.", "It has no moment in this cell, where both spins share an odd number of electrons equally, though a lone vacancy would have at least one unpaired. The crystal's gap in r²SCAN is 5.13 eV, and the vacancy leaves 1.0 holes in the valence band or near it. Electrons or holes crowd the band of so small a cell, and an estimate of that, 0.05 eV, has been taken off the energy.", "Many real oxides, nitrides and halides trap a hole on one or two anions beside a cation's vacancy, and a functional without exact exchange tends to spread it. So such a vacancy's empty levels may lie much deeper in the gap, and nothing here shows that it is a shallow acceptor.", "A learned potential (PET-OMat) gave DFT its first guesses, and found no other low minimum by pushing the atoms around this vacancy. Also relaxed: Li6, 0.11 eV higher (its largest move is Li's 0.19 Å); Li5, 0.11 eV higher (its largest move is Li's 0.18 Å); Li3 from its first guess, 0.20 eV higher (its largest move is Li's 0.13 Å); Li2, 0.24 eV higher; Li4, 0.25 eV higher; Li3 from a pushed guess, 0.35 eV higher."]}, "run_times": {"this_property": ["Choice of a supercell: 1 s on 16 vCPUs (AMD EPYC).", "The learned potential PET-OMat, relaxations of a supercell with a vacancy (191 atoms, 6 defect positions): 8.4 min on 16 vCPUs (AMD EPYC).", "r²SCAN relaxation in a fixed cell, 8 runs (5 k-points): from 67 s to 82 s (both of those: 191 atoms, 4 steps) on 16 vCPUs (AMD EPYC), summing to 10 min.", "r²SCAN single point, 24 runs: from 12 s (48 atoms, 48 k-points) to 2.6 min (191 atoms, 5 k-points, spin-polarised) on 16 vCPUs (AMD EPYC), summing to 42 min.", "r²SCAN single point (48 atoms, 20 k-points): 24 s on 4 vCPUs (AMD EPYC).", "Together these used 16 vCPU-hours.", "Its runs, timed or not, include those on the perfect crystal, but not any shared ones behind its element's energy."]}}